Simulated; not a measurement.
{"film": "amorphous Ga–Zn oxide (Ga:Zn = 1:5)", "defect": "one added H", "series": "Added H atoms in amorphous Ga–Zn oxide (Ga:Zn = 1:5), from site to site", "method": "Plane-wave PAW DFT in our DFT code, at the one k-point (¼, ¼, ¼) and at the film's own fixed lattice. r²SCAN found the structures, with the middle of a smooth cutoff at 330 eV in the searches and then at 540 eV. HSE06, DD-PBE0 and HISS are single points at those structures, at 510 eV. DD-PBE0 has 1/ε∞ = 0.288 of exact exchange, by the film's calculated ε∞, and HISS is a double range-separated hybrid. An even number of electrons was relaxed without spin, and then tested for a lower magnetic state in r²SCAN, but in the hybrids only at saddles with a narrow gap. \"HSE06, relaxed\" is no single point, but has each structure converged again in HSE06. At each charge DFT relaxed starting structures about the site, and for a full shell that stayed there a learned potential proposed more. The lowest form at the site was taken, which needn't be the lowest in the cell. Where hops were searched, it then settled, step by step, into any lower minimum that it reaches with its electrons kept, either over less than 0.2 eV or, if that minimum is no hop away, by a way no higher than its lowest hop. Values are for the settled form unless they say otherwise. H was searched throughout one sphere, of radius 3.5 Å about an O, so its forms lie at different places. At +1 it's a hydroxyl. At −1 it was searched as H⁻ on metal, and separately as a hydroxyl beside two electrons that metals trap within 4.2 Å of the H, and a level takes the lower of those in each method unless it says otherwise. That second search mostly began by drawing two metals together as the O between them made way. It had no learned potential, hops or settling, so how fast its form arises is unknown, and charge 0 wasn't started from it. A formation energy has the Fermi level at the conduction edge, counts O from ½O₂ and H from ½H₂ at rest, and has Kumagai and Oba's correction for a charge's images. A level (q/q′) is the Fermi level at which those charges tie. Levels are counted from the same method's conduction edge in the perfect cell, with its atoms at rest, so a negative one is in the gap and a positive one in the band. That edge is at Γ, from a 2×2×2 mesh. Electrons that spread over more than a quarter of the atoms are the band's, and give no value. Atoms' shares and charges, lengths and harmonic wavenumbers are r²SCAN's. A free energy adds the ideal gas and three modes for each atom that comes or goes, and no other change in the film's vibrations or edges. To see whether the glass itself had relaxed, each full shell's form was undone, with any missing O put back in the best of up to 25 holes. A form one hop away wasn't, and may include such a gain. It's the end of one of the lowest few hops, and others may end lower. In, Ga and Zn count as bonded to O within 2.65, 2.35 and 2.5 Å, and to H within 2.45, 2.2 and 2.25. A bond to O is broken or made if it passes that by 0.15 Å on both sides. Coordinates are in Å from the O, the vacant site, the H or the middle of two H.", "film's_making": "The film is modelled by 7 cubic, periodic and stoichiometric cells of 150 atoms, with no surface and no hydrogen of their own. A learned potential cooled each from a melt, at 30 K/ps from 1,900 to 700 K, at no pressure. Most compositions were cooled more slowly, but those like this one then tend to crystallise. 1 more of this film's cells was dropped for beginning to crystallise. r²SCAN relaxed the cells to zero pressure, though a cube keeps a shear stress of about 1 GPa, and aged them: it put a vacancy (neutral, and +2) or a proton at each O, or a hydride beside each metal atom, relaxed, undid that and relaxed again, and kept any form that was over 0.04 eV lower with no O–O or metal–metal bond. A wider search can still find lower ones. A sputtered or ALD film isn't made so, and its structure may differ.", "known_errors": "At 34 sites r²SCAN's search was repeated with twice the effort and another seed. Of their 60 forms, 49 kept their energy within 0.05 eV. Seven came out lower, by up to 0.4 eV (about 30% of r²SCAN's gap), and four higher, by up to 0.75. Forms in five compositions were relaxed again in cells eight times as large, in r²SCAN at the lower cutoff and with no new search. Some bare vacancies then gave their electrons to the band, and fell by 0.4 to 1.5 eV (30% of r²SCAN's gap or more), so the small cell can hold forms that a film wouldn't. They were all three neutral ones whose filled level lay within 0.3 eV of the conduction edge, three of 13 from there to 0.7, and seven of nine at +1 within 0.6, but none of 13 deeper forms. With electrons kept at the defect, 39 levels moved by 0.05 eV (root mean square; 4% of that gap), and 81 formation energies by 0.06, but 20 others, in which more than five atoms move over 0.5 Å, by 0.18 (15%). At the same structures, 16 r²SCAN levels differed in VASP by 0.04 eV, and 40 formation energies by 0.07 (root mean squares; 3 and 5% of the gap). From each method's conduction edge, 29 levels lay on average 0.57 eV higher in r²SCAN than in the RPA with G₀W₀'s edge, and 0.40 higher in HSE06 (19 and 14% of G₀W₀'s gap). DD-PBE0's and HISS's differed from the RPA's by 2 and 5% of it (root mean squares), though their gaps are 17% wider. Those tests were made before the hydroxyl was searched at −1. With about twice the starts its energy stayed within 0.05 eV at 17 of 24 sites, fell at six, by up to 0.3 eV (about 25% of r²SCAN's gap), and rose at one, by 0.4. A site then also starts from the whole cell's other minima, which lowered about one in eight, by a median of 0.3 eV and up to 1.2. Others may be missed by as much. In cells eight times as large, 20 forms with two electrons trapped beside one H were relaxed again too. Five of the nine whose filled level lay over r²SCAN's conduction edge or within 0.3 eV of it gave them to the band, but none of 11 deeper ones. With their electrons kept, their levels moved by 0.05 eV (root mean square; 3% of r²SCAN's gap). With the hydroxyl, 13 r²SCAN levels differed in VASP by 0.02 eV (2% of the gap), and 11 lay on average 0.57 eV over the RPA's, HSE06's 0.36 over, DD-PBE0's 0.04 under and HISS's 0.06 over (19, 12, 1 and 2% of G₀W₀'s gap). The correction for images puts its whole charge at the H, which by a model of two point charges lowers its level by about 0.02 eV.", "lab_check": "We found no measured thermodynamic level or formation energy of this defect in an amorphous film, so those and their trends with composition are unchecked. r²SCAN and HSE06 make H a shallow donor in crystalline ZnO, In₂O₃ and β-Ga₂O₃, as H or muonium is observed to be, while DD-PBE0 and HISS put its (+1/−1) level 0.3 eV under β-Ga₂O₃'s conduction edge. In dense amorphous InGaZnO₄ each method makes the lowest H⁺ stabler than the lowest H⁻ up to the conduction edge, in all eight cells, and in HSE06 no neutral atom was stable at any of 58 sites, as measured carriers and muons imply. A hydroxyl beside two trapped electrons, which was searched after that check, is stabler than the cell's lowest H⁺ at the edge in one of them in DD-PBE0 and HISS, and in none in r²SCAN or HSE06. With no bar set, H⁻'s filled level there (at the 50 or so sites where it stood out from the valence band) was on average 27% shallower in HSE06 than a measured state that grows with H but may be OH's, and 3 to 6% deeper in HISS and DD-PBE0. Five of hydrogen's harmonic wavenumbers in crystalline ZnO and In₂O₃ were 5.3% from measured ones in r²SCAN (root mean square, with the stretches' anharmonicity taken out), which just misses our bar of 5%. HSE06's gap of amorphous InGaZnO₄ is 21% under measured ones, and DD-PBE0's and HISS's are 8 to 9% over.", "cell": {"atoms": "Ga12 Zn60 O78", "side_Å": 12.43, "film's_density_g/cm³": 5.27}, "site": "cell 1, site 86, an O that was chosen at random, apart from its cell's others", "cell's_gap_eV": {"r²SCAN": 1.38, "HSE06": 2.58, "DD-PBE0": 3.65, "HISS": 3.5, "HSE06, relaxed": 2.58}, "calculated_static_permittivity_in_the_correction": 11.1, "charges": [{"charge": "+1", "starting_structures": "52, of which 11 went to another place or bonding", "hydrogen_is": "a hydroxyl", "hydrogen": [{"nearest_O_Å": 0.972, "next_O_Å": 2.16, "between_those_O_Å": 3.09, "nearest_O's_metals": "Zn at 2.00 Å (4 O), Zn at 2.11 Å (4 O), Zn at 2.14 Å (4 O)", "Bader_charge_e": 0.57}], "from_the_chosen_site_Å": 2.81, "film's_change": {"furthest_move": "Zn by 1.12 Å", "move_over_0.5_Å": "3 Zn", "bonds_broken": "3 Zn–O", "bonds_made": "2 Zn–O"}, "atoms_within_3.5_Å_xyz": "H 0.00 0.00 0.00; O 0.52 0.68 -0.46; O -1.13 -1.80 0.34; Zn 2.21 -0.25 -1.00; Zn -0.40 -2.05 -1.37; Zn -0.55 0.98 -2.25; Zn -1.26 -0.81 2.07; Zn 1.08 2.18 0.95; O -2.22 1.04 -1.23; Ga -2.01 1.92 0.36; O 1.12 0.96 2.44; O -1.94 0.96 1.90; Zn 1.88 -0.80 2.26; O -0.56 -0.82 -2.92; O 1.61 -2.03 -1.74; O 2.85 -1.13 0.61; O -0.59 3.14 0.42; O 0.30 -1.65 2.94", "H's_wavenumbers_cm⁻¹": [3610, 868, 794], "formation_energy_eV": {"r²SCAN": -0.62, "HSE06": -0.36, "DD-PBE0": 0.09, "HISS": -0.05, "HSE06, relaxed": -0.35}, "of_which_the_images'_correction_in_r²SCAN_eV": 0.13, "to_add_for_a_free_energy_eV": {"for its H, against 0.05 bar of H₂": {"100 °C": 0.44}}}, {"charge": "0", "searched_without": "any start from the hydroxyl beside trapped electrons, which with one electron may be a form too, and the lowest", "starting_structures": "2, of which 2 gave electrons to the conduction band", "no_form": "r²SCAN found none here, and the hybrids weren't tried."}, {"charge": "−1", "searched_as": "H⁻ on metal", "starting_structures": "45, of which 9 went to another place or bonding and 2 gave electrons to the conduction band", "hydrogen_is": "H on metal", "hydrogen": [{"nearest_O_Å": 2.554, "its_metals": "Zn at 1.68 Å (3 O), Zn at 2.01 Å (4 O), Zn at 2.16 Å (4 O)", "Bader_charge_e": -0.46}], "from_the_chosen_site_Å": 3.07, "film's_change": {"furthest_move": "O by 0.50 Å"}, "atoms_within_3.5_Å_xyz": "H 0.00 0.00 0.00; Zn -0.83 -1.38 -0.47; Zn 1.99 -0.20 0.23; Zn 0.32 0.91 -1.93; O -0.04 -0.95 -2.37; O 1.73 -0.18 2.07; O 2.19 1.13 -1.22; O -1.53 1.83 -1.65; O 1.97 -2.12 -0.40; O -2.72 -1.15 -0.05; Zn -2.87 0.73 -0.56; O -0.33 -2.47 1.74; O 0.42 3.00 0.54; Ga -1.21 2.99 -0.23; Ga 0.68 -1.42 2.87; O -2.40 2.09 0.83; Zn 1.74 -1.77 -2.37", "H's_wavenumbers_cm⁻¹": [1367, 767, 700], "highest_filled_Kohn–Sham_level_with_over_8%_on_H,_where_near_or_over_the_valence_edge_eV": {"r²SCAN": -0.77, "HSE06": -1.79, "DD-PBE0": -2.82, "HISS": -2.53, "HSE06, relaxed": -1.8}, "formation_energy_eV": {"r²SCAN": 1.07, "HSE06": 0.89, "DD-PBE0": 0.44, "HISS": 0.59, "HSE06, relaxed": 0.87}, "of_which_the_images'_correction_in_r²SCAN_eV": 0.14, "to_add_for_a_free_energy_eV": {"for its H, against 0.05 bar of H₂": {"100 °C": 0.29, "250 °C": 0.41}}}, {"charge": "−1", "searched_as": "a hydroxyl beside two trapped electrons", "starting_structures": "83, of which 12 gave electrons to the conduction band, 24 went to another place or bonding and 1 trapped their charge elsewhere in the film", "hydrogen_is": "a hydroxyl", "hydrogen": [{"nearest_O_Å": 0.973, "next_O_Å": 2.4, "between_those_O_Å": 2.85, "nearest_O's_metals": "Zn at 2.02 Å (4 O), Zn at 2.08 Å (4 O), Zn at 2.15 Å (4 O)", "Bader_charge_e": 0.58}], "trapped_electrons": {"of_the_highest_filled_level": "Ga with 3 O has 21% (and gains 0.69 e), Zn with 3 O has 18% (and gains 0.41 e)", "closest_of_those_metals": "Ga–Zn at 2.35 Å, against 3.31 in the perfect film"}, "from_the_chosen_site_Å": 2.35, "film's_change": {"furthest_move": "O by 1.13 Å", "move_over_0.5_Å": "7 O, 1 Ga and 2 Zn", "bonds_broken": "1 Ga–O and 2 Zn–O", "bonds_made": "5 Zn–O"}, "atoms_within_3.5_Å_xyz": "H 0.00 0.00 0.00; O 0.96 -0.11 -0.09; O -0.70 1.67 -1.58; Zn 1.03 0.90 -1.99; Zn 1.66 1.14 1.34; Zn 1.16 -2.04 0.66; O -0.58 -1.86 1.58; O -2.49 -0.03 0.39; Ga -2.16 -1.80 0.69; Zn -2.41 0.80 -1.49; Ga -0.25 -0.90 3.11; O 1.18 0.29 3.05", "H's_wavenumbers_cm⁻¹": [3625, 883, 842], "trapped_electrons'_Kohn–Sham_level_eV": {"r²SCAN": -0.42, "HSE06": -1.14, "DD-PBE0": -2.09, "HISS": -1.67, "HSE06, relaxed": -1.14}, "formation_energy_eV": {"r²SCAN": 0.53, "HSE06": 0.29, "DD-PBE0": -0.17, "HISS": -0.01, "HSE06, relaxed": 0.27}, "of_which_the_images'_correction_in_r²SCAN_eV": 0.05, "relaxed_at_+1,_in_r²SCAN_at_the_lower_cutoff": {"over_the_form_given_at_+1_eV": 0.45, "film's_furthest_atom_from_its_first_place_Å": 0.67}}], "level_(+1/−1)_from_the_conduction_edge_eV": {"r²SCAN": 0.57, "HSE06": 0.32, "DD-PBE0": -0.13, "HISS": 0.02, "HSE06, relaxed": 0.31}, "that_level_with_each_form_at_−1_eV": {"searched as H⁻ on metal": {"r²SCAN": 0.84, "HSE06": 0.62, "DD-PBE0": 0.18, "HISS": 0.32, "HSE06, relaxed": 0.61}, "searched as a hydroxyl beside two trapped electrons": {"r²SCAN": 0.57, "HSE06": 0.32, "DD-PBE0": -0.13, "HISS": 0.02, "HSE06, relaxed": 0.31}}, "stable_charge_at_the_conduction_edge,_before_any_hop": {"r²SCAN": "+1", "HSE06": "+1", "DD-PBE0": "−1", "HISS": "+1", "HSE06, relaxed": "+1"}, "those_methods_agree_on_it": false, "repeats": [{"method": "r²SCAN in VASP 6.6.1, with its usual PAW potentials (In_d, Ga_d, Zn, O and H), at 600 eV and at the same k-point and structures. Where a filled level lies within 0.5 eV of the conduction edge, the lower of a singlet and a triplet is taken. A charged cell's PBEsol start warns of BRMIX, as it begins from neutral atoms. The gases, the alignment, the gap and the edge are VASP's own, the last two from a run at Γ alone.", "cell's_gap_eV": 1.35, "formation_energy_by_charge,_with_the_first_form_at_−1_eV": {"+1": -0.61, "−1": 1.06}, "level_(+1/−1)_with_the_first_form_at_−1,_from_the_conduction_edge_eV": 0.83}], "note_on_the_runs": "A run of rough relaxations has up to four, with the time of all and the steps of the longest.", "run_times": ["rough r²SCAN relaxations of a search, in our DFT code, 53 runs (150 to 151 atoms): 86 to 1,188 s each on 4 vCPUs (AMD EPYC, Intel Xeon).", "relaxations with a learned potential, and not DFT, 2 runs (151 atoms): 4 s each on one shared H100.", "r²SCAN relaxation and single point, in our DFT code, 4 runs (150 to 151 atoms): 200 to 447 s each on 8 vCPUs (AMD EPYC, Intel Xeon).", "single points in HSE06, DD-PBE0, HISS, with the search for lower states, in our DFT code, 3 runs (151 atoms): 38 to 47 s each on one H100.", "HSE06 relaxation and single point, in our DFT code, 3 runs (151 atoms): 20 to 33 s each on one H100.", "r²SCAN force constants by finite differences, in our DFT code, 3 runs (151 atoms): 123 to 467 s each on 8 vCPUs (AMD EPYC, Intel Xeon).", "the molecule H₂ in each method, in our DFT code (2 atoms): 46 s on one H200.", "rough r²SCAN relaxations of a search, in our DFT code (150 atoms): 29 s on 8 vCPUs (AMD EPYC).", "single points in HSE06, DD-PBE0, HISS, with the search for lower states, in our DFT code (150 atoms): 35 s on one H200.", "HSE06 relaxation and single point, in our DFT code (150 atoms): 19 s on one H200.", "single points in r²SCAN, HSE06, DD-PBE0, HISS, with the search for lower states, in our DFT code (150 atoms): 97 s on one H200.", "single points in HSE06, with the search for lower states, in our DFT code (150 atoms): 37 s on one H200."]}